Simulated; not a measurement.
{"compound": "Y(C8H17N2)3", "formula": "C24H51N6Y", "g_per_mol": 512.6, "ligands_with_charges_guessed_from_their_bond_lengths": {"C8H17N2": "CC[N-]C(C)=NC(C)(C)C, bound by 2 N in the start"}, "crystal": "This packing is hypothetical. The start is the measured structure of Gd(C8H17N2)3 (at 143 K, Michael Krasnopolski et al., 2013, doi:10.1021/ic301826s; COD 4331683), with its Gd replaced by Y. A real crystal of the compound, if there is one, may pack or join in another way, which would probably make it less volatile. As it's used here, it's in P2_1/c and is made of molecules, with 4 C24H51N6Y in a primitive cell.", "method": "Plane-wave PAW DFT in VASP 6.6.1, at 520 eV, without spin–orbit coupling. rev-vdW-DF2 relaxed the crystal, with its cell and in its starting symmetry unless a mode at Γ proved clearly unstable, and the free molecule. r²SCAN-D4, r²SCAN+rVV10 and, in all but the dearest crystals, PBE0-D4 are single points on those structures. The compound is taken to stay this crystal and to evaporate whole: melting, other crystal forms, the loss of a ligand and decomposition weren't calculated, so a value doesn't show that it can be sublimed. Each molecule is in a cube that keeps it over 9 Å from its images, with a dipole correction. The crystal's k-mesh is 2×1×1 for its energies, in a primitive cell of 9.5×15.3×19.3 Å, and repeats over at least 10.5 Å for its relaxation. PBE0's exact exchange is cut off at 7 Å in both phases. No larger or smaller molecule was tried in the vapour. Its vibrations weren't calculated, so it has no vapour pressure, and the crystal's stability is untested.", "known_errors": ["In a check against measurements, rev-vdW-DF2 met our marks for enthalpies and temperatures, but missed our mark for changes between like compounds. They're mostly halides, carbonyls, cyclopentadienyls and β-diketonates, with no amide or alkoxide. Some vibrations, single points and gases' shapes were redone after its first scores.", "On 69 measured crystals the enthalpy's mean error was 13% in rev-vdW-DF2, 13% in r²SCAN-D4, 19% in r²SCAN+rVV10 and 11% in PBE0-D4, with biases of +8%, +3%, +17% and +3%. Part of that is the measurements', as two of one compound differ by 13% on average, in the 39 that have several. In rev-vdW-DF2 the change between 92 like pairs was off by 14 kJ/mol (81% of its mean size), with the right sign in 40 of the 53 changes of 10 kJ/mol or more.", "On 29, the kelvins at which a measured pressure is reached were off by 8%, 12%, 8% and 12%, in that order of methods, and the pressures by a mean 1.0, 1.6, 1.0 and 1.7 powers of ten. For the 16 metal-organics, hypothetical packings included, log10 of the calculated pressure over the measured one averaged +1.2, +1.9, +0.1 and +2.4, and 9 M(acac)3's entropies of sublimation were 12 to 20% too high, which r²SCAN+rVV10's high enthalpies offset.", "Hypothetical packings were off by 24% in 25 enthalpies and 15% in 6 temperatures, in rev-vdW-DF2. The worst temperature, ZrBr4's, was off by -44%.", "A second DFT program, our DFT code, repeated 44 early crystals' static energies on the same structures. It differed by a mean 1.5% in r²SCAN+rVV10, but was always lower in rev-vdW-DF2: by 4 to 7% for compounds with carbon, and by up to 18% for halides.", "In small crystals, 680 eV (six tested) or finer grids (five) moved the static energies by 0.6% at most. Another 3 Å on the least vacuum and the mesh's least repeat (eleven) moved them by up to 0.3%, or 2% in SbI3. A larger cell for the vibrations moved six crystals' entropies by up to 1.6%, and their lowest optical modes by up to 7%, but in 39 whose first cell had forces of over 0.04 eV/Å it moved the entropy by up to 6%, and in 17 of those a low mode by 10 to 58%. ", "For a random 30 early molecules of over 35 atoms, a longer search of the gas's shapes, from another seed, gained at most 0.6 kJ/mol (0.3% of the static energy). "], "spin": {"net_unpaired_electrons": "0", "about": "No other spin of the crystal's own molecule was calculated."}, "sublimation": [{"change": "Y(C8H17N2)3, crystal → Y(C8H17N2)3, gas", "static_energy_kJ_per_mol": {"rev-vdW-DF2": 154.0, "r²SCAN-D4": 135.5, "r²SCAN+rVV10": 160.9, "PBE0-D4": 123.3, "range": "37.6 kJ/mol, 26% of their mean size"}, "enthalpy_at_298_K_kJ_per_mol_guessed_as_2RT_less": {"rev-vdW-DF2": 149.1, "r²SCAN-D4": 130.5, "r²SCAN+rVV10": 155.9, "PBE0-D4": 118.4, "range": "37.5 kJ/mol, 27% of their mean size"}}], "parts_of_the_first_static_energy_kJ_per_mol": {"parting_the_rigid_molecules_in_rev-vdW-DF2": 162.0, "their_relaxing_in_the_gas_in_rev-vdW-DF2": -7.9, "the_D4_term_of_r²SCAN-D4": 97.2, "the_D4_term_of_PBE0-D4": 151.0}, "in_rev-vdW-DF2": {"mean_bonds_Å": {"relaxed_crystal": {"Y–N": 2.376}, "gas": {"Y–N": 2.372}}, "crystal": {"density_g_per_cm3": 1.224, "short_contacts_between_molecules_Å": {"H···H": 2.05, "C···H": 2.8, "N···H": 2.83}, "space_group": "P2_1/c", "hall_symbol": "-P 2ybc", "cell_Å_and_degrees": [9.528, 19.324, 16.602, 90.0, 114.511, 90.0], "fractional_sites": "Y 0.2461 0.9004 0.2655; N 0.2489 0.8189 0.3726; N 0.2137 0.9313 0.1205; N 0.4383 0.9784 0.3530; N 0.3783 0.7916 0.2895; N 0.0229 0.8712 0.1356; N 0.1900 0.0072 0.3178; C 0.0985 0.8640 0.4494; C 0.4318 0.0025 0.1283; C 0.6877 0.9278 0.3784; C 0.6139 0.7243 0.3062; C 0.3453 0.6827 0.2028; C 0.4550 0.7892 0.1688; C 0.8827 0.7633 0.0617; C 0.7343 0.8734 0.0581; C 0.8737 0.8098 0.1987; C 0.9151 0.0145 0.2366; C 0.0686 0.1223 0.2636; C 0.0314 0.0623 0.3890; C 0.3576 0.7012 0.3959; C 0.0035 0.8939 0.9801; C 0.4008 0.0897 0.4150; C 0.1859 0.8024 0.4362; C 0.2923 0.9596 0.0694; C 0.6034 0.9902 0.3930; C 0.4478 0.7462 0.2450; C 0.8805 0.8307 0.1110; C 0.0575 0.0520 0.3042; C 0.3299 0.7712 0.3508; C 0.0778 0.8982 0.0802; C 0.3391 0.0248 0.3606; H 0.0462 0.8511 0.4954; H 0.0056 0.8797 0.3859; H 0.1760 0.9087 0.4760; H 0.5155 0.9704 0.1815; H 0.4909 0.0245 0.0895; H 0.3963 0.0451 0.1602; H 0.8132 0.9361 0.4092; H 0.6527 0.9184 0.3071; H 0.6606 0.8806 0.4066; H 0.6872 0.7705 0.3311; H 0.6640 0.6920 0.2699; H 0.6194 0.6945 0.3639; H 0.3451 0.6443 0.2515; H 0.3841 0.6562 0.1569; H 0.2257 0.7000 0.1642; H 0.5241 0.8364 0.1944; H 0.3381 0.8048 0.1223; H 0.5080 0.7589 0.1324; H 0.8928 0.7723 0.9989; H 0.7756 0.7335 0.0464; H 0.9810 0.7310 0.1040; H 0.7222 0.8864 0.9910; H 0.7361 0.9221 0.0930; H 0.6308 0.8442 0.0516; H 0.9798 0.7824 0.2417; H 0.7743 0.7759 0.1867; H 0.8619 0.8559 0.2345; H 0.9291 0.0045 0.1749; H 0.8097 0.0454 0.2208; H 0.8991 0.9643 0.2633; H 0.0863 0.1141 0.2027; H 0.1633 0.1546 0.3087; H 0.9611 0.1520 0.2465; H 0.0295 0.0118 0.4194; H 0.9196 0.0879 0.3730; H 0.1212 0.0942 0.4386; H 0.4032 0.7087 0.4680; H 0.2475 0.6731 0.3764; H 0.4378 0.6683 0.3817; H 0.9873 0.9462 0.9509; H 0.0812 0.8661 0.9570; H 0.8917 0.8677 0.9534; H 0.3142 0.1167 0.4306; H 0.4440 0.1259 0.3791; H 0.4993 0.0772 0.4779; H 0.1059 0.7574 0.4139; H 0.2776 0.7873 0.5012; H 0.2146 0.9925 0.0142; H 0.3322 0.9177 0.0377; H 0.6473 0.0002 0.4652; H 0.6344 0.0368 0.3645"}, "gas": {"Y(C8H17N2)3": {"search": "The learned potential OrbMol-v2 relaxed 40 shaken starts, with any groups turned, and no other isomer tried. DFT relaxed the shape that it has in the crystal's start, and the potential's lowest. They ended within 0.3 kJ/mol.", "ligand_atoms_at_bonding_distance": "Y has 6 N", "dipole_D": 0.46, "structure_Å": "Y 0.140 -0.136 0.131; N 1.476 1.315 1.410; N -1.809 -0.663 -1.083; N 0.634 -2.242 1.060; N -0.708 1.149 1.967; N -0.716 1.234 -1.634; N 1.576 -1.716 -0.926; C 3.766 1.111 0.592; C -2.587 -2.870 -0.383; C -0.367 -2.414 3.281; C -1.989 1.061 4.128; C -2.378 2.945 2.465; C -3.051 0.623 1.923; C -1.494 3.611 -1.692; C -0.446 2.546 -3.754; C 0.909 3.000 -1.723; C 2.194 -0.541 -2.921; C 1.270 -2.832 -3.140; C 3.611 -2.442 -2.196; C 0.797 2.679 3.345; C -3.032 0.823 -2.621; C 1.651 -4.138 -0.139; C 2.840 1.759 1.616; C -2.919 -1.591 -1.144; C 0.315 -3.156 2.139; C -1.978 1.465 2.638; C -0.485 2.566 -2.212; C 2.158 -1.929 -2.259; C 0.483 1.700 2.233; C -1.819 0.487 -1.780; C 1.300 -2.670 -0.028; H 4.812 1.408 0.764; H 3.487 1.415 -0.429; H 3.697 0.013 0.648; H -2.377 -2.652 0.677; H -3.424 -3.584 -0.430; H -1.691 -3.349 -0.808; H -0.582 -3.093 4.120; H -1.318 -1.972 2.943; H 0.271 -1.593 3.644; H -1.717 0.001 4.232; H -2.998 1.200 4.551; H -1.291 1.649 4.737; H -1.678 3.638 2.952; H -3.378 3.123 2.892; H -2.413 3.196 1.394; H -2.821 -0.451 2.006; H -3.088 0.880 0.853; H -4.044 0.799 2.365; H -2.530 3.392 -1.985; H -1.241 4.613 -2.075; H -1.452 3.644 -0.592; H -1.415 2.299 -4.208; H 0.288 1.802 -4.100; H -0.140 3.533 -4.139; H 0.946 3.004 -0.621; H 1.153 4.010 -2.089; H 1.679 2.304 -2.089; H 1.180 -0.113 -2.965; H 2.597 -0.603 -3.944; H 2.832 0.142 -2.338; H 0.248 -2.420 -3.170; H 1.208 -3.865 -2.770; H 1.660 -2.868 -4.171; H 4.211 -1.774 -1.558; H 4.057 -2.445 -3.204; H 3.696 -3.459 -1.792; H 1.551 2.238 4.018; H 1.247 3.591 2.921; H -0.071 2.963 3.940; H -3.169 0.051 -3.396; H -3.937 0.801 -1.991; H -2.973 1.795 -3.111; H 2.154 -4.401 -1.070; H 0.737 -4.747 -0.049; H 2.304 -4.425 0.702; H 2.926 2.864 1.532; H 3.198 1.503 2.635; H -3.167 -1.855 -2.193; H -3.846 -1.148 -0.716; H 1.231 -3.648 2.529; H -0.349 -3.979 1.797"}}}, "run_times": ["r²SCAN single point on a molecule, to choose its spin, in VASP (82 atoms): 79 s on 32 vCPUs (AMD EPYC).", "rev-vdW-DF2 relaxation of a crystal and its cell in VASP (328 atoms): 8,467 s on 32 vCPUs (Intel Xeon).", "single points on a crystal, up to r²SCAN+rVV10, in VASP (328 atoms): 1,201 s on 32 vCPUs (AMD EPYC).", "single points on a crystal, up to PBE0, in VASP (328 atoms): 4,796 s on 32 vCPUs (AMD EPYC).", "rev-vdW-DF2 single point on a molecule in its crystal's shape, in VASP (82 atoms): 139 s on 32 vCPUs (AMD EPYC).", "a search of a molecule's shapes, with the learned potential OrbMol-v2 (82 atoms): 447 s on 8 vCPUs (Intel Xeon).", "rev-vdW-DF2 relaxation of a molecule in VASP, 2 runs (82 atoms): 2,030 to 2,210 s each on 32 vCPUs (Intel Xeon).", "single points on a molecule, up to r²SCAN+rVV10, in VASP (82 atoms): 616 s on 32 vCPUs (AMD EPYC).", "single points on a molecule, up to PBE0, in VASP (82 atoms): 643 s on 32 vCPUs (AMD EPYC)."]}